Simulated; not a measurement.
{"formula": "Cd3Se2S", "space_group": "Cc", "property": "point defect", "of": {"defect": "V on Cd's site", "site": ["Cd", "4a", 0, 0.0779, 0]}, "method": {"name": "r²SCAN+rVV10 supercell at one k-point, searched from several starting structures in PBEsol, corrected for its size, and set against HSE06's band edges", "program": "VASP 6.6.1, with our DFT code for the band edges and the permittivity, and pydefect 0.10.1 for the correction", "known_error": "Twenty-nine levels of Ti to Cu, nearly all in tetrahedral semiconductors, were 0.2 eV from measured ones on average, but both in gaps of over 3.5 eV were 0.8 too high; formation energies were 0.5 eV off for Schottky and Frenkel pairs, nearly all in halides, and a like calculation of neutral oxygen vacancies was 0.8 eV off."}, "notes": ["Where V has a partly filled d or f shell, its levels are less sure, since r²SCAN misplaces such a shell.", "The remaining notes are on the crystal's structure and ground state.", "The gap in r²SCAN+rVV10 is typically 20 to 30% too narrow, by our tests."], "caution": "Some of these results are doubtful; see the notes after them.", "values": {"host_band_gap_eV": 1.69, "stable_charges": [1, 0], "transition_levels": [{"charges": "+1/0", "above_valence_band_eV": 1.49, "below_conduction_band_eV": 0.2}], "formation_energy_with_fermi_level_at_valence_band_top_eV": {"+3": 0.4, "+2": 0.07, "+1": -0.01, "0": 1.47}, "formation_energy_with_fermi_level_in_mid_gap_eV": 0.83, "growth_for_these_energies": {"favours_the_defect": "most", "chemical_potentials_from_elements_at_0_K_eV": {"V": -1.1, "Cd": 0.0}, "in_equilibrium_with": ["solid CdSe from the Materials Project", "solid VS from the Materials Project"]}, "unpaired_electrons": {"+1": 2, "0": 3}, "capture_of_a_carrier": {"charge_before": 0, "captures": "hole", "zero_phonon_line_eV": 1.49, "relaxation_energy_eV": 0.29, "mean_phonon_energy_meV": 27, "huang_rhys_factor": 10.7, "classical_barrier_to_nonradiative_capture_eV": 1.25, "emission_peak_if_radiative_eV": 1.2, "emission_width_at_300_K_eV": 0.3}}, "structure": {"cell": {"a": 7.366, "b": 12.766, "c": 7.362, "beta": 109.42}, "sites": [["Cd", "4a", 0, 0.0779, 0], ["Cd", "4a", 0.0025, 0.2439, 0.5121], ["Cd", "4a", 0.0154, 0.4163, 0.0131], ["Se", "4a", 0.3802, 0.084, 0.1332], ["Se", "4a", 0.3814, 0.2524, 0.6327], ["S", "4a", 0.3809, 0.4185, 0.1338]], "relaxed_in": "r²SCAN+rVV10", "starting_structure": "a calculated one from the Alexandria database"}, "ground_state": {"method": "r²SCAN+rVV10", "program": "our DFT code", "energy_above_hull_meV_per_atom": 3, "magnetic_order": "none"}, "notes_on_the_results": {"notes": ["Charges from +3 to −1 were calculated, in a supercell of 48 atoms whose images lie 11.2 Å apart. There, at one mean-value k-point, away from Γ, VASP relaxed 27 defect structures with PBEsol, and then, with r²SCAN+rVV10, the best at each charge that the defect held. A relaxation stops, often at its first step in the second functional, once it is predicted to gain under 4 meV more in the first or 8 meV in the second, and that gain is counted. One that runs out of steps may have up to 50 meV left. The size correction (after Kumagai and Oba) uses a static permittivity of 9.6. Of three sites it is on the one that is lowest at a charge of +3, by 0.02 and 0.04 eV in PBEsol. Its other charges were started only there, and on another site its levels may differ.", "Aligned by the mean electrostatic potential, HSE06's valence-band top lies 0.29 eV below r²SCAN+rVV10's, and its conduction-band bottom 0.25 eV above r²SCAN+rVV10's, whose gap is 1.14 eV with the supercell's settings. Unless it is said below, a deep level stays put while those edges move, so its depth changes by that edge's shift.", "At a charge of +1, with two unpaired electrons and 91% of the atoms' spin on one V, it has 2 S at 2.32 Å and 2 Se at 2.45 Å, where Cd had 2 S at 2.54 Å and 2 Se at 2.64 Å. At a charge of 0, with three unpaired electrons and 91% of the atoms' spin on one V, it has 2 S at 2.40 Å and 2 Se at 2.53 Å, where Cd had 2 S at 2.54 Å and 2 Se at 2.64 Å.", "These energies put the crystal 3 meV per atom above its competing phases of other formulas, which is within the functional's error, so it is taken as level with them, which narrows the chemical potentials' range or fixes them.", "At a charge of 0 the defect can capture a hole from the valence-band top, which frees 1.49 eV. The atoms then move, by 2.6 amu^½ Å in mass-weighted distance, and give 0.29 eV to phonons, so the emission peaks at 1.20 eV. Of that relaxation, 0.10 eV is the correction for the cell's size, mostly for the ions' polarisation beyond it. The motion and its forces are only those within the cell. By the forces that set off that motion, the phonons' mean energy is 27 meV, and so the Huang–Rhys factor is 11. That makes the band 0.21 eV wide at half its height in the cold, and 0.30 eV at 300 K. The two states' parabolas cross 1.2 eV up, which is the classical barrier to capture without light. Any error in HSE06's gap passes into these energies. Stiff modes rule the phonons' mean energy, so the Huang–Rhys factor is a lower bound. This isn't the light of a transition within V's own d or f shells, which wasn't calculated. In our tests in GaN, this method's emission peaks were 0.15 to 0.9 eV too low.", "With the Fermi level less than 0.01 eV above the valence-band top its energy is below zero, so it would form until it had pushed the Fermi level back.", "Places off the site weren't searched at a charge of +3, and so small an ion may lie lower at one. Only the nearest neighbours are listed, so longer bonds may be left out."]}, "run_times": {"this_property": ["Our DFT code, r²SCAN single point, 2 runs (12 atoms): 14 s (3×3×3 k-mesh) and 37 s (5×5×5 k-mesh) on 4 vCPUs (AMD EPYC).", "Our DFT code, r²SCAN single point with band energies (12 atoms, 3×3×3 k-mesh, bands at 78 k-points): 16 s on 16 vCPUs (AMD EPYC).", "Our DFT code, r²SCAN single point with band energies, 2 runs (12 atoms): 17 s (4×4×4 k-mesh, bands at 4 k-points) and 18 s (3×3×3 k-mesh, bands at 11 k-points) on 4 vCPUs (AMD EPYC).", "Our DFT code, HSE06 single point with band energies (12 atoms, 60 k-points, bands at 1 k-point): 3.4 min on 16 vCPUs (AMD EPYC).", "Our DFT code, r²SCAN DFPT Γ-point phonons, permittivity and Born charges with their ground state (12 atoms, 80 k-points, 6×6×6 k-mesh for the density and further k-points of its own for the field's response): 5.8 min on 16 vCPUs (AMD EPYC).", "pydefect, finite-size charge corrections, 29 runs: 2 to 4 s each on 4 vCPUs, summing to 79 s.", "Its runs, timed or not, include those on the perfect crystal, and any on an element, but not those behind its hull of competing phases."]}}